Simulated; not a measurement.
{"formula": "RaAm2Si2S8", "space_group": "Cc", "property": "magnetic ordering temperature, exchange couplings and magnons", "method": {"name": "r²SCAN+rVV10 fit to collinear orders' energies, with a classical Monte Carlo", "program": "The DFT code and UppASD 6.0.2", "known_error": "Our tests had too few crystals with such spins to give its error."}, "notes": ["The couplings are from the energies of collinear orders, with the relaxed crystal held. 40 runs were made, in cells of up to 52 atoms. The k-meshes have 18 to 36 points.", "The Curie–Weiss temperature is much rougher than an ordering temperature, and can have the wrong sign where couplings compete.", "With the same couplings, quantum spins S would have mean-field and Curie–Weiss temperatures (S + 1)/S times as large as these classical ones.", "An element's sites are numbered as they come in the structure.", "The remaining notes are on the crystal's structure and ground state.", "Nearly all the compounds of Am and Ra from which the hull is built are copies of like elements' compounds, so a missing competing phase is likelier than usual.", "A partly filled 5f shell has several states in r²SCAN, and a calculation can end in one that is up to 0.1 eV per atom above the lowest, with another gap and another ranking of the magnetic orders. In our tests against measurement, r²SCAN bound trivalent americium too weakly, by about 0.8 eV for each Am atom, and tetravalent by 0.4. So it can make americium divalent where it really isn't.", "The ground state's moments on americium are the spins alone, without the orbital moments that spin–orbit coupling brings. In trivalent americium, the usual kind, the orbital moment cancels the spin, so americium may really have no moment.", "r²SCAN puts the filled 5f levels of americium too high and the empty ones too low, so the real gap may be much wider than r²SCAN's.", "r²SCAN+rVV10 can choose the wrong magnetic order, or give one to a crystal that really has none."], "structure": {"cell": {"a": 15.337, "b": 9.361, "c": 10.088, "beta": 117.72}, "sites": [["Ra", "4a", 0, 0.0693, 0], ["Am", "4a", 0.1669, 0.399, 0.524], ["Am", "4a", 0.3214, 0.048, 0.0256], ["Si", "4a", 0.2353, 0.2635, 0.2479], ["Si", "4a", 0.4052, 0.224, 0.7878], ["S", "4a", 0.174, 0.2681, 1.0103], ["S", "4a", 0.1615, 0.1409, 0.3472], ["S", "4a", 0.2336, 0.4762, 0.3171], ["S", "4a", 0.2574, 0.1485, 0.7136], ["S", "4a", 0.373, 0.1618, 0.3272], ["S", "4a", 0.3811, 0.4236, 0.6803], ["S", "4a", 0.4824, 0.2222, 0.027], ["S", "4a", 0.4903, 0.0941, 0.7212]], "relaxed_in": "r²SCAN+rVV10", "starting_structure": "a guess, made by putting other elements into another crystal's structure, with its cell estimated from like compounds, by learned potentials and a fit to DFT's volumes"}, "values": {"curie_temperature_K": null}, "ground_state": {"method": "r²SCAN+rVV10", "program": "dft", "energy_above_hull_meV_per_atom": 18, "magnetic_order": "ferromagnetic"}, "notes_on_the_results": {"notes": ["Because of the f moments of Am, none of the figures below is given as a value.", "They are fitted to E = −Σ J e·e over pairs of unit vectors, so a positive J favours parallel spins. There are 23 couplings, out to 9.4 Å, which take in those of longer bonds. Of the couplings, 5 are too small to tell from none, and taken as none. The fit misses the energies by 0.08 meV per spin, where those energies span 10 meV per spin. The spins are Am1 6.0 and Am2 6.0 μB, by the orders' net moments. Spin–orbit coupling is left out, and the functional describes the f moments of Am badly, so what follows may be far from the truth.", "The chief couplings in meV, each with the first atom's number of such neighbours: Am1–Am2 +2.52 (1 at 4.80 Å), +0.88 (1 at 5.33 Å), +2.48 (1 at 5.52 Å), +2.62 (1 at 5.56 Å), +0.80 (1 at 5.69 Å), +0.22 (1 at 7.26 Å), +0.34 (1 at 7.55 Å), +0.16 (1 at 8.95 Å), +0.18 (1 at 8.98 Å), +0.16 (1 at 9.00 Å); Am2–Am2 +2.42 (2 at 5.12 Å), +0.87 (2 at 8.91 Å), +0.16 (2 at 8.98 Å), +0.18 (2 at 9.36 Å); Am1–Am1 +0.81 (2 at 5.39 Å), +0.26 (2 at 7.49 Å), +0.21 (2 at 8.98 Å), −0.12 (2 at 9.01 Å).", "All of one atom's couplings add up to: Am1 +12.7, Am2 +17.6 meV.", "In the model this order is stable against every small turn, so no spiral, canting or other order lies lower.", "In a classical Monte Carlo (UppASD) it orders at 45 K, against 60 K in mean field. The Curie–Weiss temperature is +59 K for these classical spins.", "Magnons, by UppASD's linear spin-wave theory without anisotropy: their band is 8.0 meV wide, and the stiffness D of ħω = Dq² is 29 meV Å², the geometric mean of three principal values that run from 25 to 37. That is an exchange stiffness A of 0.43 pJ/m."]}, "run_times": {"this_property": ["r²SCAN+rVV10 single point, 39 runs (spin-polarised): from 3.5 min (26 atoms, 36 k-points) to 33 min (52 atoms, 18 k-points) on 16 vCPUs, summing to 10 h.", "r²SCAN+rVV10 single point, 2 runs (52 atoms, 18 k-points, spin-polarised): 48 to 64 min each on 32 vCPUs (Intel Xeon).", "UppASD, classical Heisenberg Monte Carlo temperature scan with the model's ground state and spin waves (4 spins and 36 couplings per cell, supercells of some thousands of spins): 24 s on 16 vCPUs (AMD EPYC).", "Together these used 227 vCPU-hours."]}}